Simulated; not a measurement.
{"formula": "Y3Mg3Zn2Al", "space_group": "P-62m", "property": "Bader charges", "method": {"name": "r²SCAN, with Bader's analysis of the density", "program": "our DFT code", "known_error": "In our tests on over 100 crystals, our DFT code's and VASP's mean charges of an element differed by 0.01 e in the median, and by about 0.3 e at most, in perchlorates, where our DFT code's match a calculation with all the electrons."}, "notes": ["A Bader charge is not an oxidation state: in a salt it's usually smaller, and in an alloy it also counts how the atoms share the space.", "Our own script averages the atoms' charges, and gives any maximum of the density on a bond between two like atoms of a non-metal or metalloid to those atoms.", "Electrons between the atoms, as in an electride, count as an atom's unless the density has a maximum there."], "values": {"mean_charges_e": {"Y": 1.47, "Mg": 1.27, "Zn": -2.49, "Al": -3.25}, "mean_basin_volumes_Å3": {"Y": 19.1, "Mg": 8.9, "Zn": 37.9, "Al": 47.7}}, "structure": {"cell": {"a": 7.326, "c": 4.464}, "sites": [["Y", "3f", 0.426, 0, 0], ["Mg", "3g", 0.7562, 0, 0.5], ["Zn", "2d", "1/3", "2/3", 0.5], ["Al", "1a", 0, 0, 0]], "relaxed_in": "r²SCAN", "starting_structure": "a calculated one from the Open Quantum Materials Database"}, "ground_state": {"method": "r²SCAN", "program": "our DFT code", "energy_above_hull_meV_per_atom": 39, "magnetic_order": "none"}, "run_times": {"this_property": ["Our DFT code, r²SCAN single point with Bader charges (9 atoms, 539 k-points): 24 s on 4 vCPUs (AMD EPYC)."]}}